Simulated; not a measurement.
{"formula": "Hf", "space_group": "P6_3/mmc", "property": "the elastic constants, and the bulk, shear and Young's moduli", "method": {"name": "small strains, starting from the crystal as relaxed in vdW-DF2", "program": "VASP 6.6.1", "run_in": "vdW-DF2", "as_run": ["VASP strained the relaxed crystal, in vdW-DF2."], "in_general": "The cell is strained slightly along each independent direction, its atoms are relaxed, and the elastic constants are read from the stresses, in the ground state's own method and magnetic order. The moduli are Hill's means for a dense polycrystal at 0 K. They say how a perfect crystal gives at first, and nothing of when it yields or breaks. Our DFT code, VASP or ABINIT gives the forces and stresses, and our own scripts fit the constants to them. Outside our DFT code they also relax the atoms, and they correct VASP's stress for its cutoff."}, "notes": ["VASP strained the relaxed crystal, in vdW-DF2."], "values": {"bulk_modulus_in_GPa": 104, "shear_modulus_in_GPa": 51, "Young's_modulus_in_GPa": 132}, "structure": {"cell": {"a": 3.249, "c": 5.136}, "sites": [["Hf", "2c", "1/3", "2/3", 0.25]], "relaxed_in": "vdW-DF2", "starting_structure": "a measured one from the Crystallography Open Database"}, "notes_on_the_results": {"notes": ["Elastic constants in GPa (atoms relaxed under strains of about 2%, x along a and y in the plane of a and b): C₁₁ = 172, C₁₂ = 69.3, C₁₃ = 68.3, C₃₃ = 184, C₄₄ = 49.0.", "A polycrystal, by Hill's mean: bulk modulus 104 GPa, shear modulus 51.3 GPa, Young's modulus 132 GPa, Poisson's ratio 0.29."]}, "run_times": {"this_calculation": ["The learned potential PET-OMat, finite-difference Hessian to precondition DFT's relaxation, 4 runs (2 atoms): 1 to 9 s each on 4 vCPUs (AMD EPYC), summing to 20 s.", "VASP, vdW-DF2 relaxation in a fixed cell for the elastic constants, 4 runs (2 atoms, 10,000 k-points): from 51 s (1 step) to 11 min (3 steps) on 16 vCPUs (AMD EPYC), summing to 21 min.", "Together these used 5.7 vCPU-hours."]}}